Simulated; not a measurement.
{"step": "SiH2I2* → SiH2I* + I*", "face": "Mo(111)", "about": "Part of a network of reactions for the thermal atomic layer deposition of Mo on itself. The slab was cut from the crystal at rev-vdW-DF2's lattice (a = 3.149 Å), and is 9.7 Å thick, with its lowest 50% of atoms held. In rev-vdW-DF2 its surface energy is 8% above that of the lowest face that was tried, (110). In rev-vdW-DF2's tests of this slab with Cl, CO and an adatom, a finer k-mesh than the energies' moved an energy of adsorption by up to 0.03 eV (1.5%), a wider cell (where the site was the same) by 0.010 eV (0.6%), and more held layers by 0.06 eV (3.7%), where the percentages are of those energies' mean size.", "method": "Plane-wave PAW DFT in our DFT code. rev-vdW-DF2 made the structures and vibrations, from starts that learned potentials proposed, and r²SCAN+rVV10, optB88-vdW and RPBE are single points on those structures. optB88-vdW is close kin to rev-vdW-DF2, so their agreement shows little, and RPBE has no dispersion, so it binds large fragments too weakly. A star marks what is adsorbed. Each fragment is alone in its cell on a clean face, where a film that grows is crowded and rough. Energies are electronic, with no zero-point energy unless they say so. The slab is Mo84, with its lowest 42 atoms held, in a cell of 1.20 nm² by 27.5 Å, with a dipole correction. Its k-mesh is 2×2 shifted for structures and 3×3 shifted for energies, which are extrapolated from a Gaussian smearing of 0.2 eV. Each energy had a search for lower electronic states. rev-vdW-DF2's also tested for a magnet, and the other methods have spin only where it found one. Wavenumbers are with the slab held still, so by the reduced mass the stretch of a bond to one of its atoms is too low, by up to about half where that atom is much the lighter. Reactants and products are each at their lowest found, and apart, from runs that aren't among those timed here. For a metal complex that any cycle doses, a whole silane, H2, O2, O3 and N2O, that is only among the forms in which it lands from the gas. Free molecules and solids were relaxed in rev-vdW-DF2 too, in cells and meshes of their own, and each method has one cutoff for them and the slab. Atoms count as bonded within 1.22 times the sum of their covalent radii plus 0.1 Å, and hollows of different stacking aren't told apart.", "search": "The learned potential PET-MAD began 18 scans and 40 guesses with the bonds half made, and refined the lowest, which it also tried at 24 other places. Another learned potential climbed from 32 copies of the lowest tops. A second search began from a low pose of SiH2I2* that DFT had relaxed. DFT tried 3 of the lowest paths, and a lower one may exist. Moves between sites and conformers are taken to be faster than the step. One calculator jumped between all these structures, which is the likely cause of any warning on its trajectory's energy.", "known_errors": ["Against 15 barriers of small molecules on Ru, Rh, Ir and NiAl, derived from measurements (three are those of functionals that match molecular beams, one of them RPBE), the mean absolute error was 0.41 eV (46% of the mean size) in rev-vdW-DF2, 0.50 (55%) in r²SCAN+rVV10, 0.35 (39%) in optB88-vdW and 0.16 (18%) in RPBE. On average rev-vdW-DF2 put the 7 from the gas 0.56 eV (77%) too low, the 5 splittings on the surface 0.29 eV (31%) too low and the 3 recombinations 0.28 eV (22%) too high. In rev-vdW-DF2, 29 differences between them of over 0.2 eV (0.87 on average) were 58% off, and 86% had the right sign. So rev-vdW-DF2 missed our pass mark (0.2 eV and 25%, with differences under 50% off and 85% right in sign). RPBE met it. Trends between faces are barely tested. No measured case had a halogen, a precursor or a large ligand, or was on Mo or a silicide.", "A random 162 steps were searched again on PET-MAD alone, about three times as hard and from another seed. In rev-vdW-DF2 its top was over 0.1 eV lower (about 14% of a typical barrier) in 24, and that much higher in 11. Only 10 of the lower ones were converged saddles that lead to the products, and those were at most 0.5 eV lower.", "As a test of the program alone, VASP made r²SCAN+rVV10 single points on the same structures for 1099 steps of smaller fragments without spin. Its barriers differed from our DFT code's by a mean 0.004 eV (0.6% of their mean size), and by at most 0.03."], "outcome": "The top is a saddle that was converged on DFT's forces, with a negative curvature along its mode. DFT relaxations from its two sides gave the structures before and after it. Those could stop at 0.05 eV/Å, so either may be a shelf and no true minimum. The saddle's mode hardly changes the reacting Si–I distance, so it's mainly another motion, such as a turn, a slide or an approach to the slab.", "top_above_the_reactants_eV": {"rev-vdW-DF2": 0.01, "r²SCAN+rVV10": 0.01, "optB88-vdW": 0.01, "RPBE": 0.03, "range": "0.02 eV, of values near zero (0.00 eV without RPBE)"}, "top_above_the_free_molecule_eV": {"rev-vdW-DF2": -1.26, "r²SCAN+rVV10": -1.36, "optB88-vdW": -1.33, "RPBE": -0.17, "range": "1.19 eV, 116% of their mean size (0.10 eV without RPBE)", "signs": "agree"}, "rates": {"about": "By transition-state theory, at kT/h over the highest in free energy of the top and the two sides, with no tunnelling, diffusion or count of equivalent paths. Where two fragments meet, a constant is per site, and is to be multiplied by both coverages. The adsorbate's atoms vibrate harmonically on a rigid slab, with imaginary modes and those under 50 cm⁻¹ raised to that, which understates the entropy of what is loosely bound.", "°C": [200, 300, 400], "forward": {"rev-vdW-DF2_zero_point_change_to_the_top_eV": -0.01, "rev-vdW-DF2_prefactor_over_the_top_at_300_°C_per_s": "3.9e+12", "log10_rate_constant_per_s": {"rev-vdW-DF2": [12.6, 12.6, 12.6], "r²SCAN+rVV10": [12.6, 12.6, 12.6], "optB88-vdW": [12.6, 12.6, 12.6], "RPBE": [12.4, 12.4, 12.5], "range": [0.2, 0.2, 0.1], "range_without_RPBE": [0.0, 0.0, 0.0]}}, "from_the_gas": {"about": "Of an ideal gas that is trapped at every collision, and then either leaves or takes this step, on 15 sites a nm².", "collisions_per_site_and_s_at_10_Pa": [4800.0, 4400.0, 4000.0], "log10_chance_per_collision": {"rev-vdW-DF2": [0.0, 0.0, 0.0], "r²SCAN+rVV10": [0.0, 0.0, 0.0], "optB88-vdW": [0.0, 0.0, 0.0], "RPBE": [-2.0, -2.2, -2.3], "range": [2.0, 2.2, 2.3], "range_without_RPBE": [0.0, 0.0, 0.0]}}}, "in_rev-vdW-DF2": {"apart": {"SiH2I2*": "I to 1 Mo (×2); H to 1 Mo", "I*": "I to 3 Mo"}, "along_the_path": {"before": {"eV_against_the_top_on_the_structures_mesh": 0.0, "parting_Si2–I5_Å": 2.56, "bonded": "I to 1 Mo (×2); H to 1 Mo"}, "top": {"eV_against_the_top_on_the_structures_mesh": 0.0, "parting_Si2–I5_Å": 2.6, "bonded": "I to 1 Mo (×2); H to 1 Mo"}, "after": {"eV_against_the_top_on_the_structures_mesh": -4.76, "parting_Si2–I5_Å": 4.43, "bonded": "I to 3 Mo; Si to 7 Mo; H to 2 Mo; H to 1 Mo; I to 4 Mo"}}, "at_the_top": {"bonds_to_the_slab_Å": {"I1–Mo(s)": [2.85], "H3–Mo(s)": [2.05], "I5–Mo(s)": [2.83]}, "own_bonds_Å": {"I1–Si2": 2.58, "Si2–H3": 1.55, "Si2–H4": 1.51, "Si2–I5": 2.6}, "bader_charge_e": -0.3, "bader_charges_e": {"I1": -0.37, "Si2": 1.7, "H3": -0.64, "H4": -0.62, "I5": -0.37}, "work_function_eV": {"clean": 4.27, "with_it": 3.92}, "d_band_centre_of_the_bonded_atoms_when_clean_eV": -0.09, "largest_move_of_a_slab_atom_Å": 0.06, "wavenumbers_cm-1": "50i 11 26 39 50 75 86 180 210 344 382 563 786 1761 2052", "structure_Å": "I1 0.00 0.00 2.82; Si2 0.67 -2.48 2.99; H3 -0.14 -3.31 1.96; H4 0.24 -2.97 4.35; I5 3.21 -2.94 2.77; Mo(s) 0.36 0.57 0.05; Mo(s) -0.51 -3.86 0.02; Mo(s) 3.76 -2.37 0.05"}}, "notes": ["SiH2I* has no energy, as it relaxed to SiH* + H* + I*.", "SiH2I2* is taken as it lands from the gas, with no full bond from its Si to the slab. A form with one may be much lower, and may be the one in which it lands on another face.", "Past the top further bonds part, to give SiH* + H* + 2 I*, so the path doesn't end at the equation's products, and any backward rate follows only from detailed balance."], "doubts": ["Some of these results are doubtful; see the notes after them."], "notes_on_the_results": {"doubts": ["On PET-MAD the molecule broke as it landed in 102 of 112 tries, so it probably also has a faster way to split than this one."]}, "run_times": ["a search for a fragment's poses with the learned potential PET-MAD (89 atoms): 832 s on 16 vCPUs (AMD EPYC).", "a search for a step's saddles with the learned potential PET-MAD, 2 runs (89 atoms): 1,593 to 3,185 s each on 16 vCPUs (AMD EPYC, Intel Xeon).", "rev-vdW-DF2 search for a saddle and its ends in our DFT code, with the learned potential PET-MAD choosing the steps, 4 runs (89 atoms): 2,013 to 3,555 s each on 16 vCPUs (AMD EPYC, Intel Xeon).", "rev-vdW-DF2 relaxation of a slab in our DFT code (84 atoms): 71 s on 16 vCPUs (Intel Xeon).", "rev-vdW-DF2 single point on a slab in our DFT code, with a search for lower electronic states, 3 runs (84 to 89 atoms): 73 to 753 s each on 16 vCPUs (AMD EPYC, Intel Xeon).", "r²SCAN+rVV10 single point on a slab in our DFT code, with a search for lower electronic states, 2 runs (84 to 89 atoms): 220 to 446 s each on 16 vCPUs (AMD EPYC, Intel Xeon).", "optB88-vdW single point on a slab in our DFT code, with a search for lower electronic states, 2 runs (84 to 89 atoms): 70 to 144 s each on 16 vCPUs (AMD EPYC, Intel Xeon).", "RPBE single point on a slab in our DFT code, with a search for lower electronic states, 2 runs (84 to 89 atoms): 70 to 80 s each on 16 vCPUs (AMD EPYC).", "searches for saddles and their ends with a learned potential, and not DFT (89 atoms): 68 s on one shared H100.", "rev-vdW-DF2 relaxation of a held top in our DFT code, with the learned potential PET-MAD choosing the steps, 2 runs (89 atoms): 108 to 269 s each on 16 vCPUs (AMD EPYC, Intel Xeon).", "rev-vdW-DF2 force constants of an adsorbate by finite differences in our DFT code (89 atoms): 554 s on 16 vCPUs (AMD EPYC)."]}